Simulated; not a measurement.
{"formula": "Mg3InGaO6", "space_group": "R3m", "property": "band gap", "method": {"name": "HSE06, without phonons or spin–orbit coupling, but for the values that name the coupling", "program": "dft", "known_error": "In our tests on 31 oxides and halides of Zn, Cd, Ga, In, Ge, Sn or Sb, HSE06's gap was nearly always narrower than the measured one, by 0.55 eV on average."}, "notes": ["Coordinates of k are in the reciprocal axes of the conventional cell."], "values": {"band_gap_eV": 3.79, "gap_type": "indirect", "valence_top_at": "zone-boundary point k = (0, 0.5, 1)", "conduction_bottom_at": "Γ", "least_direct_gap_eV": 3.89, "least_direct_gap_at": "Γ", "band_gap_with_spin_orbit_eV": 3.79}, "structure": {"cell": {"a": 3.319, "c": 40.596}, "sites": [["Mg", "3a", 0, 0, 0], ["Mg", "3a", 0, 0, 0.1208], ["Mg", "3a", 0, 0, 0.5169], ["In", "3a", 0, 0, 0.2584], ["Ga", "3a", 0, 0, 0.3941], ["O", "3a", 0, 0, 0.0612], ["O", "3a", 0, 0, 0.1692], ["O", "3a", 0, 0, 0.3467], ["O", "3a", 0, 0, 0.4418], ["O", "3a", 0, 0, 0.5654], ["O", "3a", 0, 0, 0.9519]], "relaxed_in": "r²SCAN", "starting_structure": "a calculated one, made by putting other elements into a structure from the Materials Project or the Crystallography Open Database and relaxing it with the learned potential PET-OMat"}, "ground_state": {"method": "r²SCAN", "program": "dft", "energy_above_hull_meV_per_atom": 52, "band_gap_eV": 2.84, "magnetic_order": "none"}, "notes_on_the_results": {"notes": ["Spin–orbit coupling doesn't change the gap in r²SCAN on this structure, and so is taken not to change HSE06's."]}, "run_times": {"this_property": ["HSE06 single point with band energies (11 atoms, 100 k-points, bands at 2 k-points): 22 s on 16 vCPUs (AMD EPYC).", "r²SCAN+SOC single point with band energies (11 atoms, 100 k-points, with a search for the band edges over many further k-points): 19 s on 16 vCPUs (AMD EPYC).", "Together these used 11 vCPU-minutes.", "Of these, the runs added for a study of the band edges with spin–orbit coupling (methods run: r²SCAN+SOC) used 5.1 vCPU-minutes.", "A calculation may also rest on runs that weren't added for it."]}}